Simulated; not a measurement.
{"formula": "HgBeSe2", "space_group": "Pna2_1", "property": "point defect", "of": {"defect": "Se on Hg's site"}, "method": {"name": "r²SCAN supercell at one k-point, searched from several starting structures in PBEsol, corrected for its size, and set against HSE06's band edges", "program": "VASP 6.6.1, with our DFT code for the band edges and the permittivity, and pydefect 0.10.1 for the correction"}, "notes": ["Charges from +4 to −2 were calculated, in a supercell of 48 atoms whose images lie 9.5 Å apart. There, at one mean-value k-point, away from Γ, VASP relaxed 26 defect structures with PBEsol, and then, with r²SCAN, the best at each charge that the defect held. A relaxation stops, often at its first step in the second functional, once it is predicted to gain under 4 meV more in the first or 8 meV in the second, and that gain is counted. One that runs out of steps may have up to 50 meV left. The size correction (after Kumagai and Oba) uses a static permittivity of 13.3 to 14.6 by axis.", "The remaining notes are on the crystal's structure and ground state.", "The gap in r²SCAN is typically 20 to 30% too narrow, by our tests.", "With spin–orbit coupling a gap in r²SCAN is usually too narrow, so it needn't be nearer the real one than the gap without."], "caution": "Some of these results are doubtful; see the notes after them.", "structure": {"cell": {"a": 6.797, "b": 8.027, "c": 6.567}, "sites": [["Hg", "4a", 0.0879, 0.1249, 0], ["Be", "4a", 0.0712, 0.6256, 0.0068], ["Se", "4a", 0.0536, 0.5962, 0.6653], ["Se", "4a", 0.1103, 0.1527, 0.5978]], "relaxed_in": "r²SCAN", "starting_structure": "a calculated one from the Alexandria database"}, "values": {"host_band_gap_eV": 1.92, "stable_charges": [2, 1, 0, -2], "transition_levels": [{"charges": "+2/+1", "above_valence_band_eV": 0.14, "below_conduction_band_eV": 1.78}, {"charges": "+1/0", "above_valence_band_eV": 0.43, "below_conduction_band_eV": 1.49}, {"charges": "0/-2", "above_valence_band_eV": 1.4, "below_conduction_band_eV": 0.51}], "formation_energy_with_fermi_level_at_valence_band_top_eV": {"+2": 0.83, "+1": 0.97, "0": 1.39, "-1": 2.98, "-2": 4.2}, "formation_energy_with_fermi_level_in_mid_gap_eV": 1.39, "growth_for_these_energies": {"favours_the_defect": "most", "chemical_potentials_from_elements_at_0_K_eV": {"Se": 0.0, "Hg": -0.52}, "in_equilibrium_with": ["the phases into which the crystal would decompose, in its place", "elemental Se", "solid HgSe from the Materials Project"]}, "opposite_growth": {"chemical_potentials_from_elements_at_0_K_eV": {"Se": -0.52, "Hg": 0.0}, "in_equilibrium_with": ["the phases into which the crystal would decompose, in its place", "elemental Hg", "solid HgSe from the Materials Project"], "adds_to_formation_energy_eV": 1.04}, "unpaired_electrons": {"+2": 0, "+1": 1, "0": 0, "-2": 0}, "capture_of_a_carrier": {"charge_before": -2, "captures": "hole", "zero_phonon_line_eV": 1.22, "relaxation_energy_eV": 0.48, "mean_phonon_energy_meV": null, "huang_rhys_factor": null, "classical_barrier_to_nonradiative_capture_eV": null, "emission_peak_if_radiative_eV": 0.74, "emission_width_at_300_K_eV": 0.38}}, "ground_state": {"method": "r²SCAN", "program": "our DFT code", "energy_above_hull_meV_per_atom": 30, "magnetic_order": "none"}, "notes_on_the_results": {"notes": ["Aligned by the mean electrostatic potential, HSE06's valence-band top lies 0.29 eV below r²SCAN's, and its conduction-band bottom 0.18 eV above r²SCAN's, whose gap is 1.45 eV with the supercell's settings. These values leave out spin–orbit coupling, which narrows the ground state's gap by 0.10 eV. Unless it is said below, a deep level stays put while those edges move, so its depth changes by that edge's shift.", "The level (0/−2) takes more than one electron at once (negative U), and there the charge −1 lies 0.18 eV higher.", "At a charge of +2, it has 4 Se at 2.48 to 2.69 Å, where Hg had 4 Se at 2.66 to 2.68 Å. At a charge of +1, with one unpaired electron and 78% of the atoms' spin on two Se, it has 3 Se at 2.45 to 2.76 Å, where Hg had 4 Se at 2.66 to 2.68 Å (of which 1 Se is now 3.12 Å away), and lies 0.5 Å off the site. At a charge of 0, it has 3 Se at 2.52 to 2.63 Å, where Hg had 4 Se at 2.66 to 2.68 Å (of which 1 Se is now 3.45 Å away), and lies 0.8 Å off the site. At a charge of −2, it has 1 Be at 2.13 Å and 2 Se at 2.46 to 2.69 Å, where Hg had 4 Se at 2.66 to 2.68 Å (of which 2 Se are now 3.41 Å away), and lies 1.1 Å off the site, and one Be atom has moved 0.8 Å towards the defect's site.", "These energies put the crystal 30 meV per atom above its competing phases of other formulas, so it is taken as level with them, which narrows the chemical potentials' range or fixes them.", "At a charge of −2 the defect can capture a hole from the valence-band top, which frees 1.22 eV. The atoms then rearrange, by 19.5 amu^½ Å in mass-weighted distance, and give 0.48 eV to phonons, so the emission peaks at 0.74 eV. Of that relaxation, 0.07 eV is the correction for the cell's size, mostly for the ions' polarisation beyond it. The motion and its forces are only those within the cell. An atom moves by 1.5 Å or more, so that distance is too long if a like site lies nearer. By the forces that set off that motion, the phonons' mean energy is 22 meV, and so the Huang–Rhys factor is 21. That makes the band 0.24 eV wide at half its height in the cold, and 0.38 eV at 300 K. The two states' parabolas cross 0.29 eV up, which is the classical barrier to capture without light. Any error in HSE06's gap passes into these energies. This capture is at the level (−1/−2), 1.22 eV above the valence-band top and 0.70 eV below the conduction-band bottom. That isn't among the levels above, since the state at a charge of −1 misses being stable by 0.18 eV where it comes nearest. In that state, with one unpaired electron and 52% of the atoms' spin on one Se, it has 2 Se at 2.44 to 2.66 Å and 1 Hg at 2.82 Å, where Hg had 4 Se at 2.66 to 2.68 Å (of which 2 Se are now 3.13 to 3.59 Å away), and lies 1.2 Å off the site. One pair of parabolas doesn't describe so long a move, so the phonons' energy, the Huang–Rhys factor and the barrier can't be trusted. In our tests in GaN, this method's emission peaks were 0.15 to 0.9 eV too low.", "That near the valence-band top, and at so high a charge, (+2/+1) may not lie in the gap at all, given the error of the correction for the cell's size.", "The level (+2/+1) lies inside r²SCAN's own valence band, and would leave the gap if it moved with that edge to HSE06's. Only the nearest neighbours are listed, so longer bonds may be left out."], "on_the_method": {"known_error": "This sort of defect wasn't checked systematically, but donors' levels deeper than 0.1 eV were 0.4 eV from measured ones on average, and anion vacancies' 0.6 eV; formation energies were 0.5 eV off for Schottky and Frenkel pairs, nearly all in halides, and a like calculation of neutral oxygen vacancies was 0.8 eV off."}}, "run_times": {"this_property": ["Our DFT code, r²SCAN single point (16 atoms, 36 k-points): 16 s on 4 vCPUs (AMD EPYC).", "Our DFT code, HSE06 single point (16 atoms, 54 k-points): 5.3 min on 16 vCPUs (Intel Xeon).", "Our DFT code, r²SCAN single point with band energies (16 atoms, 54 k-points, bands at 4 k-points): 27 s on 4 vCPUs (AMD EPYC).", "Our DFT code, r²SCAN DFPT Γ-point phonons, permittivity and Born charges with their ground state (16 atoms, 72 k-points, further k-points of its own for the field's response): 3.0 min on 16 vCPUs (AMD EPYC).", "pydefect, finite-size charge corrections, 27 runs: 2 to 3 s each on 4 vCPUs (AMD EPYC), summing to 61 s.", "Its runs, timed or not, include those on the perfect crystal, and any on an element, but not those behind its hull of competing phases."]}}